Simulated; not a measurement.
{"title": "Selective deposition: MoO₂Cl₂ [dichlorodioxomolybdenum] on a layer of the inhibitor PhPO₃H₂ [phenylphosphonic acid] on bare TiN(100)", "layer": {"each_molecule_binds_by": "PhPO₃H₂ → PC₆H₆O₃* + ½ H₂", "molecules_in_the_full_cell": 8, "molecules_per_nm2": 4.5, "note": "The layer is taken as given here, whether or not it would form and last at a process's temperature."}, "notation": "A star marks what is bound to the surface, and an inhibitor's group is written as its formula in square brackets.", "series": [{"series": "Selective deposition: MoO₂Cl₂ [dichlorodioxomolybdenum] on a layer of PhPO₃H₂ [phenylphosphonic acid] on each surface", "what_changes": "the surface"}, {"series": "Selective deposition: each precursor on a layer of PhPO₃H₂ [phenylphosphonic acid] on bare TiN(100)", "what_changes": "the precursor"}, {"series": "Selective deposition: MoO₂Cl₂ [dichlorodioxomolybdenum] on a layer of each inhibitor on bare TiN(100)", "what_changes": "the inhibitor"}], "method": {"slab": "The slab was cut from the bulk crystal, with 4 atomic layers. The lowest 2 are held at the bulk's places. Its pattern was then repeated in a wider cell. Learned potentials proposed the layer's packing. For this record DFT relaxed all but the 80 held atoms of the slab's 288 (Ti₈₀P₈C₄₈H₄₈N₈₀O₂₄), in a periodic cell of 13.36 by 13.36 Å at 90° (1.78 nm²) that is 30 Å high. Those atoms and that height are the full layer's.", "dft": "Plane-wave PAW DFT, with a cutoff of 540 eV (around which the plane waves fade out), a 2×2 mesh of k-points shifted from Γ by 0.5 and 0.5 of a step, Gaussian smearing of 0.2 eV and a dipole correction. Each gas is one molecule in a box, at the same cutoff. Structures were converged on r²SCAN+rVV10's own forces, to 0.05 eV/Å, or at worst 0.1, unless a doubt says otherwise, by our optimiser, in which a learned potential only chooses the next point. Each energy is then a single point with a search for lower electronic states, magnetic ones included. The values in optB88-vdW and rev-vdW-DF2 are such single points on r²SCAN+rVV10's structures, and not those methods' own minima or saddles.", "search": "The structures were proposed by the potential PET-MAD (PET-MAD-S 1.6, learned from r²SCAN without spin), with D3(BJ) added. For binding, the whole precursor was dropped on the layer from up to 36 starts, and the lowest were briefly annealed with the layer. A reaction's own start counts as bound too, unless the potential's way in to it has a hump that would hinder it. A lower start behind such a hump is noted, or listed as a reaction if it binds by over 1.8 eV. Each search's energies count from the lowest, in DFT, of a few forms of the layer alone, among them any lower one that it had itself made. These reactions were searched, unless a note says otherwise: the sort that is fastest on the clean face and up to two others, at the roomiest places that the layer leaves, and the likeliest of a few sorts of attack on the inhibitor. For each, the precursor was lowered into the layer from up to 36 starts, held with its bonds half made, and annealed. The lowest structures were climbed to saddles, or scanned along those bonds. Where the top was low, the precursor was also drawn back out by stages, to look for a higher point on its way in. DFT then converged the best path's top and its products, but didn't follow the path between them. A saddle has a negative curvature in DFT along the reacting bonds, and may have soft unstable motions besides. Where none was reached, the top is a structure that springs held, without the springs' energy, which can lie above or below the true saddle. Where the way in has a top too, the values are for the one whose free energy at 500 K is estimated to be higher, and each rate takes whichever is higher by its own method and temperature. A second learned potential also annealed some of the best structures, and its structure is used where DFT found that clearly lower. A lower pose or path, or another reaction altogether, may exist.", "states": "All of these are r²SCAN+rVV10's, unless a key names another method. An atom's number is its place in the cell, and a bonded neighbour is any atom within about 1.3 times the sum of the covalent radii, which at a saddle can be a mere contact. Energies count from the surface before the step, with any arriving gas far away. Atoms' moments are Hirshfeld's. The dipole is the whole cell's, and is positive where its positive end is on top. The room above a site is the mean distance to the inhibitors' nearest heavy atom from points 1.5, 3 and 4.5 Å above it, each counted up to 6 Å. Positions are those of the precursor and the atoms that hold it, with the vacuum along +z.", "rates": "Rates are by transition-state theory, from each named method's energies on r²SCAN+rVV10's structures, with a value for each temperature. The spread is the range of the methods' logarithms. rev-vdW-DF2 and optB88-vdW are close kin, so their agreement shows little. Gases are ideal, with their translation, rigid rotation, symmetry number and spin. Vibrations from the clean face are r²SCAN+rVV10's harmonic ones for the same sort of state without the inhibitor, so they leave out any entropy that crowding takes. Estimated vibrations come from a rule of ours, which turns a gas's rigid motions into soft vibrations and is fitted to calculated ones, so their prefactors are only typical ones. On 919 calculated states, most of them outside that fit, it misses the free energy's thermal part by 12% on average (about 13-fold in a rate at 280 °C), and by far more with bulky ligands, so it's shifted to match a like calculated state where there is one. Every site is taken to cover 0.2 nm², to match the calculated one, to ignore its neighbours and to trap each molecule that strikes it while it's empty. Desorption follows from that by detailed balance. “At once” marks a constant over kT/h, about 10¹³ s⁻¹, where this theory fails and no spread is given. A reaction's rate is how fast an unreacted site is converted for good, if that were its only reaction. A product can fall back until its by-product leaves, or until a further step uses it up, which is assumed to take a second. Only the time that a site spends unreacted is counted, so a rate can exceed that step's. The rate includes the wait for a molecule, so it can't exceed the collisions, and methods that all reach that limit may still differ on the barrier. Tunnelling, other conformers and a weakly bound molecule's free gliding are left out, so the spread isn't the whole error. These are single steps on an ideal face, and not rates of growth. An unbonded top on the way in has a loose molecule's estimate, plus 0.14 eV at 500 K, which is the mean excess of six such tops' own vibrations on oxides."}, "known_errors": ["This method's transition states missed our check against measurements: r²SCAN+rVV10 put 18 of 19, mostly of small molecules on silicon and metals, lower against the gas than experiments do, and was off by 0.38 eV on average (76% of their mean size, or 3.7 decades in a rate at 250 °C), and rev-vdW-DF2 by 0.30 eV (59%). A second check judged r²SCAN+rVV10's mean errors by pass marks that we fixed beforehand. Its measurements are mostly of small molecules, and its desorptions mostly of weakly bound ones, near 200 K. The 55 free-energy barriers to desorption from metals were 22% off, mostly too high, which passes, but is no better than guessing one value for all (rev-vdW-DF2 was 30% off, mostly too low, and misses). Without Au and Ag r²SCAN+rVV10's error is 32%, which would miss. The 31 on bare oxides and graphite were 18% off, which passes (rev-vdW-DF2 was 29% off, and misses). The 20 prefactors of desorption were 1.5 decades off, mostly too high, which only just passes, but is no better than guessing one value for all. The 16 free-energy barriers to a first reaction on metals were 26% off, mostly too low, which misses (rev-vdW-DF2 was 26% off, mostly too low, and misses). The 14 free-energy barriers to a layer's decomposition on metals were 51% off, mostly too high, which misses, and is no better than guessing one value for all (rev-vdW-DF2 was 50% off, and misses). The worst was four times too high, in a perfect layer that left its fragments no free site, and 3 more layers gave no value. The 10 chances that a precursor reacts at a collision were 4.2 decades off, too high in 8, which misses, and is no better than guessing one value for all (rev-vdW-DF2 was 4.0 decades off, too high in 8, and misses). About half of those references are our estimates from the dose that saturates a face, whereas the calculation is for its best site. The 12 chances that H₂ or CH₄ reacts at a collision with a metal were 1.6 decades off, too high in 12, which passes (rev-vdW-DF2 was 1.0 decades off, too high in 10, and passes). The 43 full layers' densities were 27% off, which misses. On metals the outcome was right for 42 of 43 molecules that react on heating, and 18 of 27 that leave whole, which misses. Another 5 of its slowest cases hadn't ended. No rate was checked for a precursor of Mo, Ru or Hf, on a native oxide, or for any precursor on a layer.", "The layer is one packing in a small periodic cell, on an ideal slab, and a missing molecule repeats in every cell. A real layer has a range of gaps, and boundaries and dirt, and can spread aside to make room. A co-reactant can also change it, as by hydrolysing a silane's remaining ligands. So these numbers don't say whether a real film grows. No barrier in a layer has been checked against a measurement.", "Forty cases on layers were searched again, from another seed and with twice the effort. In r²SCAN+rVV10, 76 bound states moved by 0.06 eV on average (5% of the binding), and three were lower by 0.2 to 0.9 eV. 126 reactions' tops moved by 0.15 eV (13% of their mean distance from the gas's level): 12 were lower by 0.2 to 1.3 eV, and 14 higher by 0.2 to 1.0. So the fastest rate at 250 °C moved over a hundredfold on 17 of 75 faces. Both searches share their potentials and their rules for sites, and can miss the same path.", "Outside the rates, energies are electronic ones, extrapolated to no smearing, with no zero-point, thermal or entropy terms and no spin–orbit coupling. They hold for this slab and coverage, and the slab's size wasn't varied for this case.", "These are calculated steps on ideal slabs, and no forecast of whether or where a film grows, even where the methods agree. A rule that we built on such steps called 22 of 50 published cases of selective deposition rightly (44%), where always saying “no selectivity” gets 25."], "on_the_full_layer": {"the_layer_alone": {"room_above_the_roomiest_site_Å": 2.3, "work_function_eV": 2.82, "dipole_e_Å": -0.33}, "binding": {"doubts": ["Some of these results are doubtful; see the notes after them."], "value": {"quantity": "adsorption energy of the whole precursor, which is negative where it binds", "eV": {"r²SCAN+rVV10": -0.86, "optB88-vdW": -0.88, "rev-vdW-DF2": -0.69}, "agreement": "The slab's 3 methods with dispersion agree on the sign, and span 0.19 eV, or 22% of r²SCAN+rVV10's value."}, "held_by": "the charge that it has traded with the surface, with no bond or hydrogen bond, going by distances", "shortest_distances_Å": {"its Mo to an inhibitor's H": 2.96}, "height_of_its_Mo_above_the_undisturbed_layer's_highest_heavy_atom_Å": 2.1, "bader_charge_of_the_bound_molecule_e": -0.53, "notes": ["optB88-vdW's values are less sure, since the program warned of the bound precursor (density in vacuum).", "rev-vdW-DF2's values are less sure, since the program warned of the bound precursor (density in vacuum)."], "notes_on_the_results": {"doubts": ["The bound precursor is partly or wholly an ion, with no bond to the face or the layer. Such ions repel, so this binding holds only for about one to a cell, and doesn't show that they would fill the sites. No hybrid checked that transfer of charge, which semilocal functionals tend to overstate.", "The program warned of the electronic state or energy of the bound precursor (density in vacuum)."]}}, "reactions": [{"sort": "scission of its Mo–Cl bond", "equation": "MoO₂Cl₂ → MoO₂Cl* + Cl*"}, {"sort": "an attack at the inhibitor's own O–H", "equation": "[C₆H₅O₃P]H* + MoO₂Cl₂ → [C₆H₅O₃P]MoOCl₂(OH)*", "outcome": "DFT converged a saddle, which in the learned potential leads from the whole precursor to the products. On the way in between the inhibitors, the potential found no hump that lay above both its own top of the reaction and a level 1.1 eV under the gas.", "values": [{"quantity": "energy of the saddle, from the layer and the gas apart", "eV": {"r²SCAN+rVV10": 0.3, "optB88-vdW": 0.59, "rev-vdW-DF2": 0.86}, "agreement": "The slab's 3 methods with dispersion agree on the sign, and span 0.56 eV, or 187% of r²SCAN+rVV10's value."}, {"quantity": "barrier, from the bound precursor to the saddle", "eV": {"r²SCAN+rVV10": 1.16, "optB88-vdW": 1.47, "rev-vdW-DF2": 1.56}, "agreement": "The slab's 3 methods with dispersion span 0.40 eV, or 34% of r²SCAN+rVV10's value."}, {"quantity": "reaction energy with all the products on the surface, from the layer and the gas apart", "eV": {"r²SCAN+rVV10": 0.19, "optB88-vdW": 0.54, "rev-vdW-DF2": 0.83}, "agreement": "The slab's 3 methods with dispersion agree on the sign, and span 0.64 eV, or 337% of r²SCAN+rVV10's value."}], "states": [{"state": "the reaction's top", "energy_eV": 0.3, "lengths_Å": {"H283–O290": 0.98, "Mo289–O276": 2.75, "O276–H283": 1.78}, "height_of_its_Mo_above_the_undisturbed_layer's_highest_heavy_atom_Å": -0.1, "bonded_neighbours_Å": {"O276": "P274 1.50", "H283": "O290 0.98", "Mo289": "O291 1.68, O290 1.87, Cl293 2.29, Cl292 2.29", "O290": "H283 0.98, Mo289 1.87"}, "bader_charges_e": {"O276": -1.53, "H283": 0.64, "Mo289": 2.29, "O290": -1.11}, "moments_muB": {"cell": 1.0, "O276": 0.0, "H283": 0.0, "Mo289": 0.8, "O290": 0.02}, "work_function_eV": 3.82, "dipole_e_Å": -1.32}, {"state": "the products on the surface", "energy_eV": 0.19, "lengths_Å": {"H283–O290": 0.97, "Mo289–O276": 2.13, "O276–H283": 2.07}, "height_of_its_Mo_above_the_undisturbed_layer's_highest_heavy_atom_Å": -0.7, "bonded_neighbours_Å": {"O276": "P274 1.52, Mo289 2.13", "H283": "O290 0.97", "Mo289": "O291 1.67, O290 1.89, O276 2.13, Cl293 2.32, Cl292 2.35", "O290": "H283 0.97, Mo289 1.89"}, "bader_charges_e": {"O276": -1.5, "H283": 0.58, "Mo289": 2.36, "O290": -1.11}, "moments_muB": {"cell": -1.0, "O276": -0.03, "H283": -0.01, "Mo289": -0.83, "O290": -0.02}, "work_function_eV": 4.0, "dipole_e_Å": -1.5}]}], "rates": {"celsius": [250, 400, 550], "gas_pressure_Pa": 10, "log10_collisions_with_a_site_per_second": [4.2, 4.2, 4.1], "the_whole_molecule": {"vibrations": "estimated", "entropy_of_adsorption_J_per_mol_K_at_400_C_and_1_bar": -163, "desorption": {"log10_prefactor_per_second_at_400_C": 16.4, "arrhenius_activation_energy_eV_at_400_C": {"r²SCAN+rVV10": 0.71, "rev-vdW-DF2": 0.55, "optB88-vdW": 0.74}, "log10_rate_constant_per_second": {"r²SCAN+rVV10": [9.5, 11.1, 12.1], "rev-vdW-DF2": [11.1, 12.3, 13.1], "optB88-vdW": [9.3, 10.9, 11.9], "spread": [1.8, 1.4, 1.2]}}, "log10_share_of_sites_taken_if_it_did_not_react": {"r²SCAN+rVV10": [-5.3, -6.9, -7.9], "rev-vdW-DF2": [-6.9, -8.2, -8.9], "optB88-vdW": [-5.1, -6.8, -7.8], "spread": [1.8, 1.4, 1.1]}}, "reactions": [{"equation": "MoO₂Cl₂ → MoO₂Cl* + Cl*"}, {"equation": "[C₆H₅O₃P]H* + MoO₂Cl₂ → [C₆H₅O₃P]MoOCl₂(OH)*, where the inhibitor's group is in square brackets", "note": "By r²SCAN+rVV10 at 250 °C its product mostly falls back, so its rate rests on the assumed further step, and would be higher if that is quicker.", "vibrations": "estimated", "over_its_transition_state_from_the_bound_molecule": {"log10_prefactor_per_second_at_400_C": 10.5, "log10_rate_constant_per_second": {"r²SCAN+rVV10": [-0.4, 2.0, 3.6], "rev-vdW-DF2": [-4.3, -1.0, 1.1], "optB88-vdW": [-3.5, -0.4, 1.6], "spread": [3.9, 3.0, 2.5]}}, "log10_rate_per_site_per_second_if_it_were_the_only_reaction": {"r²SCAN+rVV10": [-16.9, -16.3, -15.9], "rev-vdW-DF2": [-23.1, -21.1, -19.8], "optB88-vdW": [-20.3, -18.9, -18.0], "spread": [6.2, 4.8, 3.9]}}]}}, "on_the_layer_with_one_molecule_missing": {"doubts": ["Some of these results are doubtful; see the notes after them."], "the_layer_alone": {"room_above_the_roomiest_site_Å": 2.3, "work_function_eV": 2.8, "dipole_e_Å": -0.3}, "binding": {"doubts": ["Some of these results are doubtful; see the notes after them."], "value": {"quantity": "adsorption energy of the whole precursor, which is negative where it binds", "eV": {"r²SCAN+rVV10": -0.97, "optB88-vdW": -1.03, "rev-vdW-DF2": -0.78}, "agreement": "The slab's 3 methods with dispersion agree on the sign, and span 0.25 eV, or 26% of r²SCAN+rVV10's value."}, "held_by": "the charge that it has traded with the surface, with no bond or hydrogen bond, going by distances", "shortest_distances_Å": {"its Mo to an inhibitor's H": 3.14}, "height_of_its_Mo_above_the_undisturbed_layer's_highest_heavy_atom_Å": 1.1, "bader_charge_of_the_bound_molecule_e": -0.54, "notes": ["optB88-vdW's values are less sure, since the program warned of the bound precursor and the layer alone (density in vacuum).", "rev-vdW-DF2's values are less sure, since the program warned of the bound precursor and the layer alone (density in vacuum)."], "notes_on_the_results": {"doubts": ["The whole precursor binds more strongly once it has entered between the inhibitors, which is listed as a reaction.", "The bound precursor is partly or wholly an ion, with no bond to the face or the layer. Such ions repel, so this binding holds only for about one to a cell, and doesn't show that they would fill the sites. No hybrid checked that transfer of charge, which semilocal functionals tend to overstate.", "The program warned of the electronic state or energy of the bound precursor (density in vacuum)."]}}, "reactions": [{"sort": "scission of its Mo–Cl bond", "equation": "MoO₂Cl₂ → MoO₂Cl* + Cl*", "outcome": "Its products didn't keep their bonds as DFT relaxed them."}, {"sort": "an attack at the O that anchors the inhibitor, with a ligand going to the face's Ti", "equation": "[C₆H₆O₃P]* + MoO₂Cl₂ → Cl* + [C₆H₆O₃P]MoO₂Cl*", "outcome": "Its products didn't keep their bonds as DFT relaxed them."}, {"sort": "the whole precursor's entry between the inhibitors, to bind there", "equation": "MoO₂Cl₂ → MoO₂Cl₂*, between the inhibitors"}], "rates": {"celsius": [250, 400, 550], "gas_pressure_Pa": 10, "log10_collisions_with_a_site_per_second": [4.2, 4.2, 4.1], "the_whole_molecule": {"vibrations": "estimated", "entropy_of_adsorption_J_per_mol_K_at_400_C_and_1_bar": -163, "desorption": {"log10_prefactor_per_second_at_400_C": 16.4, "arrhenius_activation_energy_eV_at_400_C": {"r²SCAN+rVV10": 0.83, "rev-vdW-DF2": 0.63, "optB88-vdW": 0.88}, "log10_rate_constant_per_second": {"r²SCAN+rVV10": [8.4, 10.2, 11.4], "rev-vdW-DF2": [10.3, 11.7, 12.5], "optB88-vdW": [7.9, 9.8, 11.0], "spread": [2.4, 1.9, 1.5]}}, "log10_share_of_sites_taken_if_it_did_not_react": {"r²SCAN+rVV10": [-4.2, -6.1, -7.2], "rev-vdW-DF2": [-6.1, -7.5, -8.4], "optB88-vdW": [-3.7, -5.7, -6.9], "spread": [2.4, 1.8, 1.5]}}, "reactions": [{"equation": "MoO₂Cl₂ → MoO₂Cl₂*, between the inhibitors"}]}, "notes_on_the_results": {"doubts": ["The program warned of the electronic state or energy of the layer alone (density in vacuum)."]}}, "run_times": ["annealing of the layer with the learned potential PET-MAD and D3(BJ) (288 atoms): 437 s on 32 vCPUs (Intel Xeon).", "search for the precursor's poses on the layer with the learned potential PET-MAD and D3(BJ) (293 atoms): 771 s on 32 vCPUs (Intel Xeon).", "search for the precursor's reaction in the layer with the learned potential PET-MAD and D3(BJ), 2 runs (293 atoms): 2,392 to 3,286 s each on 32 vCPUs (Intel Xeon).", "r²SCAN+rVV10 relaxation of a molecule in the DFT code, with the learned potential PET-MAD choosing the steps (5 atoms): 22 s on 8 vCPUs (AMD EPYC).", "r²SCAN+rVV10 single point of a molecule in the DFT code, with a search for lower electronic states (5 atoms): 33 s on 8 vCPUs (AMD EPYC).", "r²SCAN+rVV10 relaxation, with the learned potential PET-MAD choosing the steps, 16 runs (272 to 293 atoms): 70 to 974 s each on 32 vCPUs (AMD EPYC, Intel Xeon).", "anneals by molecular dynamics, and relaxations with a learned potential, and not DFT, 6 runs (277 to 293 atoms): 94 to 202 s each on one shared H100.", "r²SCAN+rVV10 single point, with a search for lower electronic states, 12 runs (272 to 293 atoms): 549 to 1,935 s each on 32 vCPUs (AMD EPYC, Intel Xeon).", "r²SCAN+rVV10 relaxation, with the learned potential PET-MAD choosing the steps, 2 runs (293 atoms): 1,572 to 1,671 s each on 60 vCPUs (Intel Xeon).", "r²SCAN+rVV10 single point, with a search for lower electronic states, 3 runs (293 atoms): 472 to 1,391 s each on 60 vCPUs (AMD EPYC, Intel Xeon).", "r²SCAN+rVV10 search for a saddle in the DFT code, with the learned potential PET-MAD choosing the steps, 3 runs (293 atoms): 446 to 1,061 s each on 32 vCPUs (AMD EPYC).", "r²SCAN+rVV10 held relaxation, with the learned potential PET-MAD choosing the steps, 2 runs (277 to 293 atoms): 197 to 496 s each on 32 vCPUs (AMD EPYC, Intel Xeon).", "r²SCAN+rVV10 search for a saddle in the DFT code, with the learned potential PET-MAD choosing the steps (293 atoms): 1,126 s on 60 vCPUs (AMD EPYC).", "rev-vdW-DF2 single point, with a search for lower electronic states, 7 runs (272 to 293 atoms): 256 to 857 s each on 32 vCPUs (AMD EPYC, Intel Xeon).", "optB88-vdW single point, with a search for lower electronic states, 7 runs (272 to 293 atoms): 352 to 800 s each on 32 vCPUs (AMD EPYC, Intel Xeon).", "rev-vdW-DF2 single point of a molecule in the DFT code, with a search for lower electronic states (5 atoms): 16 s on 8 vCPUs (AMD EPYC).", "optB88-vdW single point of a molecule in the DFT code, with a search for lower electronic states (5 atoms): 15 s on 8 vCPUs (AMD EPYC).", "rev-vdW-DF2 single point, with a search for lower electronic states, 4 runs (293 atoms): 537 to 1,337 s each on 60 vCPUs (AMD EPYC).", "optB88-vdW single point, with a search for lower electronic states, 4 runs (293 atoms): 759 to 1,293 s each on 60 vCPUs (AMD EPYC, Intel Xeon).", "annealing of the layer with the learned potential PET-MAD and D3(BJ) (272 atoms): 1,243 s on 16 vCPUs (AMD EPYC).", "search for the precursor's poses on the layer with the learned potential PET-MAD and D3(BJ) (277 atoms): 2,086 s on 16 vCPUs (AMD EPYC).", "search for the precursor's reaction in the layer with the learned potential PET-MAD and D3(BJ), 2 runs (277 atoms): 7,250 to 8,834 s each on 16 vCPUs (Intel Xeon)."]}